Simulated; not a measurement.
{"property": "how strain changes a hop's barrier", "host": "β-Si3N4", "formula": "Si3N4", "defect": "an interstitial Fe", "symbol": "Fe_i", "method": "Plane-wave PAW DFT, in a supercell of 168 sites with one k-point away from Γ, Gaussian smearing of 0.01 eV and no symmetry, at 0 K and without vibrations, dispersion or spin–orbit coupling. The starts are the lowest form and the highest saddle of the lowest path for long-range travel that a search with elastic bands had found in r²SCAN, without strain and with an older build. r²SCAN relaxed the atoms to 0.005 eV/Å without strain, and to 0.01 at each strain of the series. The saddle, to twice those forces, came from a minimum-mode search that tested its curvature and order once but not its ends, and was mostly followed by relaxations across that mode and our own Newton steps along it. HSE06 and PBEsol each moved the atoms again, without strain. Each method has its own lattice and elastic constants, and its cutoff's middle is 570 eV in r²SCAN, 510 eV in HSE06 and 510 eV in PBEsol. Each relaxed cell was searched for lower electronic states, with an open shell's net spin held. A strained one starts from the unstrained structure and magnetic order, so another form may come lower under strain. Dipoles come from the stress less the perfect supercell's, averaged over the defect's own symmetry.", "known_error": "This kind missed its check against measurements. The main methods missed five measured migration volumes, all small, by 93% of their mean size on average. Only one was in a host with a gap, germanium, where r²SCAN has the right sign but over twice the size. No saddle's anisotropy was checked. A migration volume can depend on the supercell's size, mostly in oxides and Ge. In r²SCAN a larger supercell changed 13 of 77 migration volumes by over 10% and 0.5 Å³, with a median of 19% among those. Ten of them were among the 32 in oxides, and two among the five in Ge.", "definitions": "Strain and stress are positive in tension. The conventional cell's a lies along x and its b in the plane of x and y, and tensors are listed as xx, yy, zz, yz, xz and xy. The elastic dipole is minus the formation energy's slope in the strain, with the atoms' chemical potentials fixed. The relaxation volume is that energy's slope in the pressure, where 1 Å³ is 6.24 meV/GPa. It's the crystal's change of volume at a fixed number of sites. An atom's listed neighbours are only its nearest, and may leave out bonds that are over about a tenth longer. The barrier is the saddle's energy over the lowest form's, which needn't lie beside it, and leaves out the defect's formation. The migration dipole is the saddle's less the mean over the lowest form's orientations, and a positive migration volume means that pressure raises the barrier. Under biaxial strain the crystal is a film on the named plane with a free face, and under uniaxial stress a bar along the named direction with free sides, both by linear elasticity. Slopes are for the printed orientation under each equivalent plane or direction. The series takes at each sign the one that lowers the energy most, as if the defect could turn, and does so for the form and the saddle separately, so it gives the easiest copy of this hop, which needn't be enough for long-range travel. The barrier's slopes hold only while a strain splits the lowest form's orientations by less than kT.", "notes": ["This charge needn't be the stable one at a given Fermi level.", "Without strain, one such path runs only along one line, or any equivalent one, and the search found none as low that spreads further.", "All the methods share a supercell and k-point that needn't have the host's symmetry. Where an unpaired electron has nearly equal orbitals to choose from, that can pick one or turn the dipole."], "host_crystal": {"space_group": "P6_3/m", "a_b_c_Å": {"r²SCAN": [7.605, 7.605, 2.906], "HSE06": [7.598, 7.598, 2.903], "PBEsol": [7.624, 7.624, 2.91]}, "volume_per_atom_Å3": {"r²SCAN": 10.4, "HSE06": 10.36, "PBEsol": 10.46}, "bulk_modulus_GPa": {"r²SCAN": 254, "HSE06": 257, "PBEsol": 241}, "elastic_constants_in_r²SCAN_GPa": {"C11": 436, "C12": 197, "C13": 113, "C33": 569, "C44": 109, "C66": 120}, "band_gap_eV": {"r²SCAN": 4.99, "HSE06": 5.78, "PBEsol": 4.18}, "gap_under_pressure_meV_per_GPa": {"r²SCAN": 14.4, "HSE06": 13.8, "PBEsol": 13.3}}, "lowest_form": {"charge": 0, "net_spin_μB": 2, "structure_in_r²SCAN": {"point_group_within_0.04_Å": "-3", "in_words": "One Fe lies between the sites, with 6 N at 2.47 to 2.48 Å and 6 Si at 2.77 Å. The largest moments, in μB, are 2.11 on Fe.", "nearest_atoms_Å": ["Fe 0.00 0.00 0.00", "N -1.36 -1.93 0.73", "N -2.35 0.21 -0.74", "N 2.35 -0.21 0.73", "N 1.36 1.93 -0.74", "N -0.99 2.14 0.73", "N 0.99 -2.14 -0.74", "Si -2.19 -1.52 -0.75", "Si -2.41 1.14 0.74", "Si 2.42 -1.14 -0.75", "Si -0.22 2.66 -0.75", "Si 2.19 1.52 0.74", "Si 0.22 -2.66 0.74"]}, "Bader_charges_and_volumes_in_r²SCAN": "Fe +0.34 e and 15.8 Å³; the perfect host's N -2.41 e and 15.9 Å³; the perfect host's Si +3.22 e and 3.1 Å³", "elastic_dipole_eV": {"r²SCAN": [-0.3, -0.3, 8.3, 0.0, 0.0, 0.0], "HSE06": [-0.3, -0.3, 7.5, 0.0, 0.0, 0.0], "PBEsol": [-1.8, -1.8, 9.3, 0.0, 0.0, 0.0]}, "relaxation_volume_Å3": {"r²SCAN": 1.5, "HSE06": 1.3, "PBEsol": 1.1}}, "saddle": {"charge": 0, "net_spin_μB": 2, "structure_in_r²SCAN": {"point_group_within_0.04_Å": "m", "in_words": "One Fe lies between the sites, with 2 N at 2.15 to 2.19 Å, 1 Si at 2.22 Å and 2 N at 2.46 Å. The largest moments, in μB, are 1.91 on Fe.", "nearest_atoms_Å": ["Fe 0.00 0.00 0.00", "N -2.13 -0.26 0.00", "N 1.61 1.48 0.00", "Si -0.02 2.22 0.00", "N -0.83 1.77 1.50", "N -0.83 1.77 -1.50"]}, "Bader_charges_and_volumes_in_r²SCAN": "Fe +0.26 e and 15.3 Å³", "elastic_dipole_eV": {"r²SCAN": [2.8, 3.6, 8.6, 0.0, 0.0, 1.3], "HSE06": [2.8, 3.1, 8.1, 0.0, 0.0, 1.2], "PBEsol": [0.5, 5.6, 8.0, 0.0, 0.0, 1.8]}, "relaxation_volume_Å3": {"r²SCAN": 3.1, "HSE06": 2.8, "PBEsol": 3.0}}, "hop": {"largest_moves_between_its_ends": "Fe by (0.0, 0.0, -1.5) Å", "barrier_eV": {"r²SCAN": 0.37, "HSE06": 0.41, "PBEsol": 0.3}, "migration_dipole_eV": {"r²SCAN": [3.1, 3.9, 0.2, 0.0, 0.0, 1.3], "HSE06": [3.1, 3.4, 0.6, 0.0, 0.0, 1.2], "PBEsol": [2.3, 7.5, -1.3, 0.0, 0.0, 1.8]}, "migration_volume_Å3": {"r²SCAN": 1.6, "HSE06": 1.5, "PBEsol": 2.0}, "slopes_of_the_barrier": {"meV_per_%_of_biaxial_strain": {"(0 0 1)": {"r²SCAN": -69, "HSE06": -62, "PBEsol": -103}}, "meV_per_%_of_strain_under_uniaxial_stress": {"[1 0 0]": {"r²SCAN": -14, "HSE06": -16, "PBEsol": 8}, "[1 1 0]": {"r²SCAN": -38, "HSE06": -33, "PBEsol": -70}, "[0 1 0]": {"r²SCAN": -7, "HSE06": -4, "PBEsol": -26}}}, "classical_rates_with_an_assumed_prefactor_of_1e13_per_s": {"at_400_°C": {"log10_of_hops_per_s": {"r²SCAN": 10.2, "HSE06": 10.0, "PBEsol": 10.8}, "factor_at_1_GPa_of_pressure": {"r²SCAN": 0.84, "HSE06": 0.85, "PBEsol": 0.81}, "range_of_the_methods_in_decades": 0.8}, "at_1000_°C": "A method's barrier is under 3 kT, so such a rate doesn't apply."}}, "agreement_of_the_methods": "Each of the defect's volumes and slopes has 3 methods. Of the 7 that aren't close to zero, they differ on the sign of 1 (the uniaxial slope for the barrier on [1 0 0]), and their range is a median 40% of the largest size.", "series_in_r²SCAN": {"hydrostatic_pressure": {"volume_change_%": [-1.5, 0.0, 1.5], "pressure_GPa": [3.93, 0.0, -3.69], "lowest_form": {"change_in_formation_energy_meV": [36, 0, -35], "mean_distance_from_Fe_to_its_6_nearest_N_Å": [2.461, 2.473, 2.484]}, "saddle": {"change_in_formation_energy_meV": [73, 0, -73], "mean_distance_from_Fe_to_its_2_nearest_N_Å": [2.167, 2.168, 2.169]}, "barrier_eV": [0.404, 0.368, 0.329]}, "biaxial_strain_on_(0 0 1)": {"strain_%": [-2.0, -1.0, 0.0, 1.0, 2.0], "stress_GPa": [-12.22, -6.0, 0.0, 5.76, 11.26], "volume_change_per_unit_strain": 1.6, "lowest_form": {"change_in_formation_energy_meV": [-77, -39, 0, 38, 75], "mean_distance_from_Fe_to_its_6_nearest_N_Å": [2.427, 2.45, 2.473, 2.496, 2.519]}, "saddle": {"change_in_formation_energy_meV": [52, 28, 0, -33, -71], "mean_distance_from_Fe_to_its_2_nearest_N_Å": [2.155, 2.161, 2.168, 2.175, 2.186]}, "barrier_eV": [0.496, 0.434, 0.368, 0.296, 0.221]}, "uniaxial_stress_along_[1 0 0]_unless_another_is_named": {"strain_%": [-1.0, 0.0, 1.0], "stress_GPa": [-3.38, 0.0, 3.43], "volume_change_per_unit_strain": 0.46, "lowest_form": {"change_in_formation_energy_meV": [-15, 0, 7], "mean_distance_from_Fe_to_its_6_nearest_N_Å": [2.466, 2.473, 2.48]}, "saddle": {"direction": ["[0 1 0]", null, "[1 1 0]"], "change_in_formation_energy_meV": [-10, 0, -36], "mean_distance_from_Fe_to_its_2_nearest_N_Å": [2.185, 2.168, 2.173]}, "barrier_eV": [0.373, 0.368, 0.325]}}, "run_times": ["r²SCAN relaxation and search for lower states of the perfect supercell, in the DFT code (168 atoms): 95 s on 8 vCPUs (AMD EPYC).", "r²SCAN relaxation and search for lower states, in the DFT code (169 atoms): 168 s on 8 vCPUs (AMD EPYC).", "r²SCAN relaxations and searches for lower states under strain of the perfect supercell, in the DFT code, 5 runs (168 atoms): 158 to 314 s each on 8 vCPUs (AMD EPYC).", "r²SCAN relaxations and searches for lower states under strain, in the DFT code (169 atoms): 1,313 s on 8 vCPUs (AMD EPYC).", "r²SCAN saddle search and search for lower states, in the DFT code (169 atoms): 1,898 s on 8 vCPUs (Intel Xeon).", "r²SCAN saddle searches and searches for lower states under strain, in the DFT code (169 atoms): 4,068 s on 8 vCPUs (AMD EPYC).", "HSE06 relaxation and search for lower states of the perfect supercell, in the DFT code (168 atoms): 25 s on one H200.", "HSE06 relaxation and search for lower states, in the DFT code (169 atoms): 2,131 s on 8 vCPUs (Intel Xeon).", "HSE06 saddle search and search for lower states, in the DFT code (169 atoms): 2,181 s on 8 vCPUs (Intel Xeon).", "PBEsol relaxation and search for lower states of the perfect supercell, in the DFT code (168 atoms): 61 s on 8 vCPUs (AMD EPYC).", "PBEsol relaxation and search for lower states, in the DFT code (169 atoms): 155 s on 8 vCPUs (Intel Xeon).", "PBEsol saddle search and search for lower states, in the DFT code (169 atoms): 191 s on 8 vCPUs (Intel Xeon)."]}